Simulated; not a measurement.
{"formula": "NiRh2O4", "space_group": "I4_1md", "property": "barrier to an ion's migration", "of": {"ion": "O", "charge": -2, "mechanism": "vacancy", "path": "the easiest"}, "method": {"name": "r²SCAN+U (U = 2.4 eV on Ni) in a supercell, on paths from nudged elastic bands in the learned potential PET-OMat", "program": "The DFT code, with UPET 0.3.1 and ASE 3.30 for the paths", "known_error": "For doubly charged ions in magnets we have compared only two barriers with measurements, and r²SCAN+U was within the measured range for Co in CoO, and 0.4 eV above it for Ni in NiO, where half of that came from a saddle that ended in a higher electronic state."}, "notes": ["The search ran in the learned potential PET-OMat, in a supercell of 56 atoms that repeats every 8.6 Å, with the crystal's lattice held. The vacancy is made by removing O²⁻, against a uniform background charge.", "The remaining notes are on the crystal's structure and ground state.", "In our tests on oxides of divalent Mn or Ni, the gap in r²SCAN with a U was mostly too narrow, by up to 1.8 eV.", "r²SCAN+U can choose the wrong magnetic order, or give one to a crystal that really has none.", "With a U, an order of the d orbitals can distort a crystal far more than it really does."], "structure": {"cell": {"a": 6.106, "c": 8.269}, "sites": [["Ni", "4a", 0, 0, 0], ["Rh", "8b", 0, 0.2486, 0.6172], ["O", "8b", 0, 0.2196, 0.3685], ["O", "8b", 0, 0.2723, 0.8628]], "relaxed_in": "r²SCAN+U (U = 2.4 eV on Ni)", "starting_structure": "a calculated one from the Materials Project"}, "values": {"barrier_eV": null}, "ground_state": {"method": "r²SCAN+U", "program": "dft", "energy_above_hull_meV_per_atom": 50, "magnetic_order": "antiferromagnetic"}, "notes_on_the_results": {"notes": ["No barrier is given, since with the charge of O as a simple ion, the vacancy's supercell has no gap left, so either that isn't its charge or the supercell is too small.", "As the potential relaxes it in this supercell, without DFT, the vacancy is lowest at O1. It is 0.01 eV higher at O2. In r²SCAN+U, O1 is the lowest, and O2 is 0.21 eV higher.", "Energies are counted from the vacancy's lowest form, and the potential's values, in the same supercell, are in brackets. Those values and all of the potential's other figures below come from structures that the potential relaxed and DFT didn't. The vacancy's hop calculated in r²SCAN+U is one from O2 to O2, of 3.00 Å, with its saddle at 1.02 eV (1.48).", "The potential's own energies, on structures that it relaxed and DFT didn't, give 1.47 eV in this supercell. DFT has no energy for the saddle that limits the path, so none of its figures counts as a value.", "In the supercell the potential has 1.48 eV for the saddle that limits its own easiest path, and on the same structures, with no atom moved, a second potential, MACE-MPA-0, has 0.87 eV.", "The remaining notes are on the crystal's structure and ground state.", "The crystal's relaxation began in space group I4_1/amd with 14 atoms in the primitive cell, and didn't keep that symmetry."]}, "run_times": {"this_property": ["The learned potential PET-OMat, relaxations and nudged elastic bands for a vacancy's hops, then single points of the smaller cell in MACE-MPA-0 (55 atoms, at least 6 paths, minima and saddles relaxed again with 279 atoms): 9.9 min on 16 vCPUs (AMD EPYC).", "The learned potential PET-OMat, finite-difference Hessian to precondition DFT's steps, 3 runs (55 atoms): 29 to 66 s each on 4 vCPUs, summing to 2.1 min.", "r²SCAN+U single point, 14 runs (55 atoms, 1 k-point, spin-polarised, charged cell): 45 s to 2.8 min each on 4 vCPUs (AMD EPYC), summing to 17 min.", "Together these used 3.9 vCPU-hours."]}}